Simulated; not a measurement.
{"formula": "CsBrF2", "space_group": "Pnma", "property": "refractive index and optical absorption", "method": {"name": "r²SCAN by independent particles, moved to HSE06's gap, without excitons, local fields, phonons or spin–orbit coupling", "program": "dft", "known_error": "In our tests on 54 crystals with direct gaps over 1.2 eV, it missed the refractive index measured below the gap by 3% on average, while Abbe numbers were about a quarter too high, and absorption near the edge was often only half the measured."}, "notes": ["Local fields, which are strong in a molecule or a molecular ion, would lower the index most along its bonds, and can halve the birefringence.", "The onsets rest on HSE06's gap, which is too narrow in such halides, and leave out excitons, which lower a real edge and so take back part of that error. In our tests on five, that gap lay from 1.5 eV under the measured edge of absorption to 0.3 above it.", "The remaining notes are on the crystal's structure and ground state.", "The gap of a halide in r²SCAN is typically 25 to 35% too narrow, by our tests."], "caution": "Some of these results are doubtful; see the notes after them.", "structure": {"cell": {"a": 10.176, "b": 5.426, "c": 7.892}, "sites": [["Cs", "4c", 0.1032, 0.25, 0.1483], ["Br", "4c", 0.1547, 0.25, 0.6143], ["F", "4c", 0.0103, 0.25, 0.7791], ["F", "4c", 0.3016, 0.25, 0.4492]], "relaxed_in": "r²SCAN", "starting_structure": "a calculated one, made by putting other elements into a structure from the Materials Project or the Crystallography Open Database and relaxing it with the learned potential PET-OMat"}, "values": {"refractive_index_at_long_wavelengths": 1.58, "electronic_permittivity": 2.49, "refractive_index_at_589_nm": 1.6, "refractive_index_at_589_nm_by_polarisation": {"along a": 1.67, "along b": 1.49, "along c": 1.63}, "birefringence_at_long_wavelengths": 0.173, "birefringence_at_589_nm": 0.188, "abbe_number": 42, "onset_of_direct_absorption_at_1_per_μm_eV": 5.29, "onset_above_band_gap_eV": 0.15, "onset_of_direct_absorption_at_10_per_μm_eV": 7.19, "direct_absorption_at_589_nm_per_μm": 0, "efficiency_of_an_ideal_solar_cell_0.5_μm_thick_by_direct_absorption_percent": 0.0}, "ground_state": {"method": "r²SCAN", "program": "dft", "energy_above_hull_meV_per_atom": 10, "magnetic_order": "none"}, "notes_on_the_results": {"notes": ["Every transition is moved up by 1.24 eV, which makes the least direct gap 5.17 eV, as in HSE06. The band gap in HSE06 is 5.14 eV, and without phonons nothing is absorbed between the two.", "The transition across r²SCAN's least direct gap, at Γ, is forbidden or nearly so: its Kane energy 2|p|²/m is under 0.01 eV. The first transition at that point whose mean Kane energy is 1 eV or more lies 2.05 eV higher.", "The polarisations' onsets lie close together: their spread, from where one reaches 1 per μm to where all do, is 0.06 eV.", "Up to 12 eV, the mean ε₂, smoothed by 0.1 eV, has peaks of 0.24 at 5.6 eV, 12 at 7.5 eV, 0.90 at 8.8 eV and 1.4 at 11.2 eV.", "Spin–orbit coupling, which is left out, narrows the band gap by 0.09 eV, and may move the onsets by as much.", "The remaining notes are on the crystal's structure and ground state.", "The crystal lies 10 meV per atom above another structure of this formula, one from our own calculations in space group R-3m."]}, "run_times": {"this_property": ["HSE06 single point with band energies (16 atoms, 18 k-points, bands at 6 k-points): 9 s on 16 vCPUs (AMD EPYC).", "r²SCAN single point with independent-particle optics (16 atoms, 54 k-points, 138 bands, k·p interpolation between the k-points): 1.8 min on 4 vCPUs (Intel Xeon).", "r²SCAN single point with independent-particle optics (16 atoms, 54 k-points, 1 k-point for the optics, 39 empty bands): 42 s on 4 vCPUs (Intel Xeon).", "Together these used 12 vCPU-minutes."]}}